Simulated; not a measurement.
{"formula": "C5H3NO5", "space_group": "C2/c", "property": "relaxed structure and formation energy", "method": {"name": "r²SCAN+rVV10", "program": "dft", "known_error": "On molecular and organic crystals with hydrogen in our tests, none with a Hubbard U, it put 14 formation energies 0.1 eV per atom below their measured enthalpies, and made volumes 5% too small, on average."}, "notes": ["The hull is built from a list of measured and predicted phases of these elements, in the same method. Most of those were relaxed by a learned potential and then loosely by DFT, which in a few left the potential's cell as it was.", "The formation energy leaves out zero-point energy, which matters with so much hydrogen.", "The cohesive energy is relative to free atoms, and not to free molecules.", "An organic compound can lie far above the hull and still keep, since its bonds change only over high barriers.", "The groups are judged by their atoms' distances, and leave out bonds to metals.", "A label such as C1 counts that element's sites, in the structure's order.", "The formation energy is relative to graphite, H₂ molecules, O₂ molecules and N₂ molecules.", "Our list of phases has no other structure of this formula, so none was compared.", "In a crystal of molecules, the gap in r²SCAN+rVV10 was typically 35 to 45% narrower than by G₀W₀ in our tests."], "structure": {"cell": {"a": 21.139, "b": 5.628, "c": 10.333, "beta": 108.18}, "sites": [["C", "8f", 0.0561, 0.2263, 0.1071], ["C", "8f", 0.0995, 0.398, 0.198], ["C", "8f", 0.1259, 0.3941, 0.3372], ["C", "8f", 0.1607, 0.2916, 0.7529], ["C", "8f", 0.1661, 0.4019, 0.8738], ["H", "8f", 0.0078, 0.1473, 0.9243], ["H", "8f", 0.1177, 0.2593, 0.4043], ["H", "8f", 0.195, 0.3436, 0.9741], ["O", "8f", 0.0379, 0.2787, 0.9776], ["O", "8f", 0.0403, 0.0454, 0.157], ["O", "8f", 0.1205, 0.4076, 0.6447], ["O", "8f", 0.1773, 0.0118, 0.6078], ["O", "8f", 0.23, 0.018, 0.3252], ["N", "8f", 0.1912, 0.0825, 0.7261]], "relaxed_in": "r²SCAN+rVV10", "before_relaxation": {"source": "a measured one from the Crystallography Open Database", "space_group": "C2/c", "cell": {"a": 22.162, "b": 5.565, "c": 10.57, "beta": 109.33}, "sites": [["C", "8f", 0.056, 0.2266, 0.1087], ["C", "8f", 0.099, 0.3949, 0.1998], ["C", "8f", 0.1234, 0.3975, 0.3351], ["C", "8f", 0.1607, 0.3, 0.7539], ["C", "8f", 0.1639, 0.4023, 0.8708], ["H", "8f", 0.0125, 0.15, 0.93], ["H", "8f", 0.1136, 0.281, 0.392], ["H", "8f", 0.1873, 0.353, 0.956], ["O", "8f", 0.0392, 0.2714, 0.9837], ["O", "8f", 0.0398, 0.0482, 0.1605], ["O", "8f", 0.1217, 0.4162, 0.6465], ["O", "8f", 0.1779, 0.025, 0.6105], ["O", "8f", 0.2297, 0.0054, 0.3231], ["N", "8f", 0.1916, 0.0939, 0.7264]]}}, "values": {"formation_energy_eV_per_atom": -0.425, "energy_above_hull_meV_per_atom": 466, "cohesive_energy_eV_per_atom": 5.04, "band_gap_eV": 2.53, "gap_is_direct": true, "least_direct_gap_eV": 2.53, "density_g_per_cm3": 1.79, "volume_Å3_per_atom": 10.43, "magnetic_order": "none", "covalent_groups_of_non_metals_per_formula_unit": {"C5H3NO5": 1}, "dimensions_of_bonding": 0, "is_polar": false, "nearest_neighbours_Å": {"H–O": 1.02, "C–H": 1.08, "C–O": 1.23, "O–N": 1.23}, "neighbours": {"C1": "2 O at 1.23 and 1.30 Å (126° apart) and 1 C at 1.46 Å", "C2": "1 O at 1.36 Å and 2 C at 1.37 and 1.46 Å", "C3 and C5": "1 H at 1.08 Å and 2 C at 1.37 to 1.41 Å (C–C–C 105 to 106°)", "C4": "1 O at 1.34 Å, 1 C at 1.37 Å and 1 N at 1.41 Å", "H1": "1 O at 1.02 Å, facing 1 O at 1.54 Å (O–H···O 178°)", "H2 and H3": "1 C at 1.08 Å", "O1": "1 H at 1.02 Å and 1 C at 1.30 Å", "O2": "1 C at 1.23 Å", "O3": "2 C at 1.34 and 1.36 Å (105° apart)", "O4 and O5": "1 N at 1.23 Å", "N": "2 O at 1.23 Å (125° apart) and 1 C at 1.41 Å"}, "lowest_mixture_of_other_formulas": [{"formula": "NH4HCO3", "space_group": "Pccn", "share_of_atoms": 0.357, "formation_energy_eV_per_atom": -0.965, "structure_is_from": "the Materials Project"}, {"formula": "CO2", "space_group": "Pa-3", "share_of_atoms": 0.321, "formation_energy_eV_per_atom": -1.384, "structure_is_from": "the Materials Project"}, {"formula": "C", "share_of_atoms": 0.179}, {"formula": "C3H3O3N3", "space_group": "C2/c", "share_of_atoms": 0.143, "formation_energy_eV_per_atom": -0.711, "structure_is_from": "the Materials Project"}], "energy_above_that_mixture_meV_per_atom": 466}, "measured": ["Measured at 220 K: a = 22.162 Å, b = 5.565 Å, c = 10.570 Å and β = 109.33° (Alcock et al., Acta Crystallographica C, 1996; COD 2004369). The relaxed volume is 5.0% smaller. In the measured cell, the relaxed fractional coordinates put every atom but H within 0.08 Å of its measured place, and every H within 0.22 Å. A measured place of H is often rough, above all where it was found with X-rays, which hardly see H and put it too near the atom that it is bonded to."], "notes_on_the_results": {"notes": ["DFT reaches this structure both by itself and after a learned potential has taken the relaxation's first steps. No distortion of lower symmetry was looked for, except any that an order of spins or orbitals brings, so the crystal may be unstable against one.", "Its volume ends 5% smaller than in the measured structure from which it began. The calculation leaves out thermal and zero-point expansion.", "The strongest bonds, judged by their lengths, form separate C₅H₃O₅N groups, and the shortest contact between those is H–O at 1.54 Å. Between atoms other than H it is O–O at 2.56 Å.", "No moments survive from a start with parallel spins.", "The band gap is direct, at the zone-boundary point k = (1, 0, 0). The conduction bands are as low at Γ, to within 0.01 eV. Here k is in the reciprocal axes of the conventional cell."]}, "run_times": {"relaxation_and_ground_state": ["The learned potential PET-MAD, first guess at the structure, which DFT may not use (56 atoms): 30 s on 4 vCPUs (AMD EPYC).", "r²SCAN+rVV10 single point, 2 runs (56 atoms, 16 k-points, spin-polarised): 50 to 56 s each on 16 vCPUs.", "r²SCAN+rVV10 relaxation, 5 runs (56 atoms): from 35 s (16 k-points, 2 steps) to 5.6 min (16 k-points, 17 steps) on 16 vCPUs, summing to 11 min.", "r²SCAN+rVV10 single point with band energies, 2 runs (56 atoms, 16 k-points): 26 s (bands at 21 k-points) and 30 s (bands at 49 k-points) on 16 vCPUs (Intel Xeon).", "Together these used 3.7 vCPU-hours."]}}